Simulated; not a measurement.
{"formula": "Sc2Co3Ge4", "space_group": "Cmce", "property": "relaxed structure and formation energy", "method": {"name": "r²SCAN", "program": "dft", "known_error": "On magnetic metals in our tests, it missed measured formation enthalpies by 0.08 eV per atom and volumes by 2% on average. Its competing phases and elements may have used any of our builds. Put on one zero, their energies agreed within 0.13 meV per atom in nine of ten, but about one magnetic run in fifty ended in another state."}, "notes": ["A learned potential took the relaxation's first steps, and DFT finished it. No distortion of lower symmetry was looked for, except any that an order of spins or orbitals brings, so the crystal may be unstable against one.", "The hull is built from a list of measured and predicted phases of these elements, in the same method. Most of those were relaxed by a learned potential and then loosely by DFT, which in a few left the potential's cell as it was.", "In our tests the cohesive energies of 22 transition metals missed by 0.4 eV per atom on average, and a compound carries its elements' errors in proportion.", "The states at the Fermi level are averaged over about 0.1 eV.", "A label such as Co1 counts that element's sites, in the structure's order.", "The formation energy is relative to hcp Sc (ferromagnetic in r²SCAN, unlike the real metal; the moments lower that metal by about 40 meV per Sc atom), ferromagnetic fcc Co (lower in r²SCAN than its usual form) and diamond Ge.", "Our list of phases has no other structure of this formula, so none was compared.", "r²SCAN puts the magnetic metals Cr, Fe and Co too low in energy beside many of their compounds, so one that has been made can seem unstable, most of all where that element is among its competing phases. In our tests, the formation energies of CoSb, Co₂P, Zr₂Co, HfCo₂, FeGe, FeSi and Cr₃Si lay about 0.1 to 0.2 eV per atom above measured ones, but those of Pt's alloys with Cr or Fe (CrPt₃, FePt, FePt₃ and Fe₃Pt) lay about as far below."], "caution": "Some of these results are doubtful; see the notes after them.", "structure": {"cell": {"a": 5.372, "b": 13.868, "c": 6.99}, "sites": [["Sc", "8f", 0, 0.1129, 0.4067], ["Co", "4a", 0, 0, 0], ["Co", "8e", 0.25, 0.2722, 0.25], ["Ge", "8e", 0.25, 0.4429, 0.25], ["Ge", "8f", 0, 0.182, 0.0299]], "relaxed_in": "r²SCAN", "before_relaxation": {"source": "a calculated one from the Alexandria database", "space_group": "Cmce", "cell": {"a": 5.398, "b": 13.968, "c": 7.024}, "sites": [["Sc", "8f", 0, 0.111, 0.4045], ["Co", "4a", 0, 0, 0], ["Co", "8e", 0.25, 0.2712, 0.25], ["Ge", "8e", 0.25, 0.4419, 0.25], ["Ge", "8f", 0, 0.1823, 0.0285]]}}, "values": {"formation_energy_eV_per_atom": -0.476, "energy_above_hull_meV_per_atom": 18, "cohesive_energy_eV_per_atom": 4.67, "band_gap_eV": 0.0, "states_at_fermi_level_per_eV_per_atom": 0.41, "unenhanced_sommerfeld_coefficient_mJ_per_K2_per_mol_of_atoms": 0.97, "density_g_per_cm3": 7.11, "volume_Å3_per_atom": 14.47, "magnetic_order": "antiferromagnetic", "kind_of_order_is_decided_in_this_method": true, "net_moment_μB_per_formula_unit": 0.0, "dimensions_of_bonding": 3, "is_polar": false, "nearest_neighbours_Å": {"Co–Ge": 2.34, "Sc–Ge": 2.8}, "neighbours": {"Sc": "8 Ge at 2.80 to 2.97 Å, 7 Co (2 at 2.81, 4 at 3.18 and 1 at 3.25 Å) and 3 Sc (1 at 3.39 and 2 at 3.47 Å)", "Co1": "6 Ge (4 at 2.34 and 2 at 2.53 Å) and 6 Sc (4 at 3.18 and 2 at 3.25 Å) [icosahedron]", "Co2": "5 Ge (1 at 2.37, 2 at 2.39 and 2 at 2.46 Å), 2 Co at 2.69 Å and 4 Sc (2 at 2.81 and 2 at 3.18 Å)", "Ge1": "3 Co (2 at 2.34 and 1 at 2.37 Å), 4 Ge (2 at 2.69 and 2 at 2.94 Å) and 4 Sc (2 at 2.86 and 2 at 2.93 Å)", "Ge2": "5 Co (2 at 2.39, 2 at 2.46 and 1 at 2.53 Å), 4 Sc (1 at 2.80, 2 at 2.89 and 1 at 2.97 Å) and 2 Ge at 2.94 Å"}, "lowest_mixture_of_other_formulas": [{"formula": "Sc4Co7Ge6", "space_group": "Im-3m", "share_of_atoms": 0.63, "formation_energy_eV_per_atom": -0.536, "structure_is_from": "the Materials Project"}, {"formula": "Sc4Co4Ge7", "space_group": "I4/mmm", "share_of_atoms": 0.278, "formation_energy_eV_per_atom": -0.565, "structure_is_from": "the Materials Project"}, {"formula": "Ge", "share_of_atoms": 0.093}], "energy_above_that_mixture_meV_per_atom": 18}, "notes_on_the_results": {"notes": ["The relaxed crystal is itself among the listed phases, one from Alexandria.", "DFT often gives a metal weak moments that the real one lacks, so this one's may not be real."]}, "run_times": {"relaxation_and_ground_state": ["The learned potential PET-OMat, first guess at the structure, which DFT may not use (18 atoms): 15 s on 4 vCPUs (AMD EPYC).", "r²SCAN single point, 5 runs (18 atoms): from 13 s (144 k-points, light settings) to 64 s (48 k-points, spin-polarised) on 4 vCPUs (AMD EPYC), summing to 2.3 min.", "r²SCAN single point, 17 runs: from 9 s (18 atoms, 360 k-points) to 2.0 min (36 atoms, 72 k-points, spin-polarised, light settings) on 16 vCPUs, summing to 12 min.", "r²SCAN relaxation, 4 runs (18 atoms, 160 k-points, 5 steps): from 25 s to 61 s (spin-polarised) on 16 vCPUs, summing to 2.9 min.", "r²SCAN single point with band energies (18 atoms, 360 k-points, bands at 138 k-points, spin-polarised): 64 s on 16 vCPUs (AMD EPYC).", "Together these used 4.4 vCPU-hours."]}}